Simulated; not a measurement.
{"formula": "KMgSb", "space_group": "P4/nmm", "property": "lattice thermal conductivity", "of": {"temperature_K": 300}, "method": {"name": "the phonons' Boltzmann equation with three-phonon, four-phonon and isotope scattering, and wave-like tunnelling between branches, on forces from r²SCAN+rVV10", "program": "The DFT code, phono3py 4.13 and FourPhonon 1.3, with our own scripts for the force constants", "known_error": "In our test of r²SCAN near 300 K on 44 crystals that are bonded in three dimensions, it lay typically 13% above single crystals' measured values and 50% above polycrystals', and one in ten was off by a factor of 2."}, "notes": ["The conductivity is a mean over directions, for the perfect lattice as it is at 0 K, whether or not that survives to this temperature.", "The force constants were fitted to the forces in 108 randomly displaced supercells, with Born charges found by perturbation theory with r²SCAN.", "The strongest bonds set the cubic forces' share, which says little of a loosely held atom.", "The carriers' medians are weighted by the heat that each mode carries, and that of the free path needn't be the product of the other two. These medians follow whichever modes still carry the heat, so more scattering can raise them.", "The carriers' speed along a direction is only its part that way, and the figures that name no direction are of the mean.", "Branches are counted from the lowest at each wavevector.", "The phonons' mesh has 2,025 wavevectors, and a listed mode's share of the heat is that of all its equivalent wavevectors together. The modes nearest Γ also stand for the longer waves that the mesh misses, so their shares, and those of the lowest frequencies, depend on the mesh.", "Tunnelling between branches is in the conductivity, and is left out of the shares of the heat and of the medians.", "The grains' walls are taken to scatter every phonon. The values by axis within one grain have the bulk crystal's tunnelling.", "Wavevectors q are in the reciprocal axes of the conventional cell.", "The values leave out spin–orbit coupling.", "The remaining notes are on the crystal's structure and ground state.", "The gap in r²SCAN+rVV10 is typically 20 to 30% too narrow, by our tests.", "With spin–orbit coupling a gap in r²SCAN+rVV10 is usually too narrow, so it needn't be nearer the real one than the gap without."], "caution": "Some of these results are doubtful; see the notes after them.", "structure": {"origin_choice": 2, "cell": {"a": 4.798, "c": 8.18}, "sites": [["K", "2c", 0.25, 0.25, 0.353], ["Mg", "2a", 0.75, 0.25, 0], ["Sb", "2c", 0.25, 0.25, 0.7987]], "relaxed_in": "r²SCAN+rVV10", "starting_structure": "a measured one from the Crystallography Open Database"}, "values": {"conductivity_W_per_m_K": 4.2, "conductivity_by_axis_W_per_m_K": {"a": 5.4, "b": 5.4, "c": 1.9}, "isotopically_pure_conductivity_W_per_m_K": 4.3, "conductivity_in_100_nm_grains_W_per_m_K": 2.9, "conductivity_by_axis_within_one_100_nm_grain_W_per_m_K": {"a": 3.8, "b": 3.8, "c": 1.3}, "frequency_below_which_heat_is_carried_in_100_nm_grains_cm-1": {"50%": 59, "90%": 116}, "percent_of_heat_by_the_lowest_three_branches_in_100_nm_grains": 78, "lattice_thermal_diffusivity_mm2_per_s": 3.3, "isochoric_heat_capacity_MJ_per_m3_K": 1.26, "heat_carriers": {"median_free_path_nm": 32, "median_speed_km_per_s": 2.0, "median_lifetime_ps": 16, "percent_of_heat_capacity_that_carries_half_the_heat": 3.2}, "heat_carriers_along_the_best_direction": {"median_speed_km_per_s": 1.6, "median_lifetime_ps": 16, "percent_of_heat_capacity_that_carries_half_the_heat": 2.0}, "heat_carriers_along_the_worst_direction": {"median_speed_km_per_s": 1.0, "median_lifetime_ps": 15, "percent_of_heat_capacity_that_carries_half_the_heat": 1.1}, "frequency_below_which_heat_is_carried_cm-1": {"50%": 52, "90%": 104}, "percent_of_heat_by_frequency_cm-1": {"0 to 20": 13, "20 to 40": 18, "40 to 60": 31, "60 to 80": 22, "80 to 100": 6, "100 to 120": 4, "120 to 140": 1, "140 to 160": 0, "160 to 180": 0, "180 to 200": 1, "over 200": 5}, "percent_of_heat_by_branch": {"1": 28, "2": 29, "3": 27, "4": 3, "5": 1, "6": 1, "7 to 18": 11}, "modes_that_carry_the_most_heat": [{"branch": 3, "at": "q = (1/15, 0, 0)", "equivalent_wavevectors": 4, "frequency_cm-1": 20, "speed_km_per_s": 4.2, "lifetime_ps": 100, "percent_of_heat": 3.6}, {"branch": 3, "at": "q = (1/15, 0, 1/9)", "equivalent_wavevectors": 8, "frequency_cm-1": 24, "speed_km_per_s": 3.7, "lifetime_ps": 47, "percent_of_heat": 2.1}, {"branch": 2, "at": "q = (1/15, 1/15, 1/9)", "equivalent_wavevectors": 8, "frequency_cm-1": 20, "speed_km_per_s": 2.6, "lifetime_ps": 86, "percent_of_heat": 1.8}, {"branch": 2, "at": "q = (1/15, 1/15, 0)", "equivalent_wavevectors": 4, "frequency_cm-1": 18, "speed_km_per_s": 2.8, "lifetime_ps": 130, "percent_of_heat": 1.7}, {"branch": 2, "at": "q = (1/15, 0, 1/9)", "equivalent_wavevectors": 8, "frequency_cm-1": 15, "speed_km_per_s": 2.3, "lifetime_ps": 74, "percent_of_heat": 1.3}, {"branch": 3, "at": "q = (2/15, 1/15, 1/9)", "equivalent_wavevectors": 16, "frequency_cm-1": 43, "speed_km_per_s": 3.6, "lifetime_ps": 19, "percent_of_heat": 1.2}, {"branch": 1, "at": "q = (1/15, 0, 0)", "equivalent_wavevectors": 4, "frequency_cm-1": 8, "speed_km_per_s": 1.9, "lifetime_ps": 170, "percent_of_heat": 1.2}, {"branch": 3, "at": "q = (2/15, 0, 1/9)", "equivalent_wavevectors": 8, "frequency_cm-1": 40, "speed_km_per_s": 3.7, "lifetime_ps": 26, "percent_of_heat": 1.0}], "heat_capacity_weighted_anharmonic_linewidth_percent_of_frequency": 1.3, "cubic_forces_at_classical_thermal_displacements_percent_of_harmonic": 20, "four_phonon_percent_of_heat_carrying_phonons_scattering": 10, "tunnelling_percent_of_conductivity": 2}, "ground_state": {"method": "r²SCAN+rVV10", "program": "dft", "energy_above_hull_meV_per_atom": 0, "magnetic_order": "none"}, "notes_on_the_results": {"notes": ["The conductivity would be 13% higher without four-phonon scattering, and 1% lower in the relaxation-time approximation.", "Our own correction for the longest sound waves, which phono3py's mesh samples poorly, gives 6% of the conductivity.", "By the fitted force constants, the lowest optical mode at Γ is 80 cm⁻¹, moving the atoms mostly perpendicular to c, with 72% of its kinetic energy on Sb and 26% on K; and the lowest mode of the waves that double the cell, at Z, is 26 cm⁻¹, moving the atoms mostly perpendicular to c, with 72% of its kinetic energy on Sb, 14% on Mg and 13% on K. Under 40 cm⁻¹ the fit can be off by tens of cm⁻¹, and can hide a weak instability.", "A separate calculation of its harmonic spectrum, by frozen waves, found no imaginary mode at its own wavevectors."]}, "run_times": {"this_property": ["Drawing of randomly displaced supercells: 1 s on 4 vCPUs (AMD EPYC).", "r²SCAN+rVV10 single point, 59 runs: from 6 s (24 atoms, 12 k-points) to 16 s (30 atoms, 3×3×3 k-mesh) on 16 vCPUs, summing to 9.3 min.", "r²SCAN+rVV10 single point, 52 runs: from 8 s (18 atoms, 12 k-points) to 45 s (24 atoms, 2×2×2 k-mesh) on 4 vCPUs, summing to 15 min.", "r²SCAN+rVV10 single point (30 atoms, 3×3×3 k-mesh): 3 s on one H100 GPU.", "r²SCAN DFPT permittivity and Born charges with their ground state (6 atoms, 72 k-points, 432-point k-mesh for the density and further k-points of its own for the field's response): 53 s on 4 vCPUs (Intel Xeon 6975P-C).", "phono3py and FourPhonon, phonon Boltzmann transport with three-phonon scattering and randomly sampled four-phonon processes, after a fit of force constants to given forces (6 atoms, 2,025 three-phonon q-points): 3.1 min on 16 vCPUs (AMD EPYC).", "Together these used 4.4 vCPU-hours and 3 s of an H100."]}}